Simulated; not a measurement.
{"material": "amorphous WO₃", "defect": "interstitial F", "method": "These results are calculated by density functional theory, in the hybrid HSE06 unless a key names another functional. The film is modelled by 6 periodic cells, with no surface, which were chosen from 7 for a low energy and a wide gap. First the learned potential PET-MAD-S 1.6 quenched them from the melt at about 70 K/ps, with springs to keep hot anions from pairing. r²SCAN then aged each by keeping whichever of over 100 local disturbances lowered it, and r²SCAN+rVV10 relaxed it to zero stress. Plain r²SCAN then relaxed its atoms once more. Each site is a random hollow of a cell. The film only relaxes about the defect, and isn't melted or annealed with it, so an impurity that was there during growth may be bonded otherwise. The search can move the defect by a bond or more, and to another place at each charge. Our plane-wave PAW DFT code relaxed each charge at fixed volume and spin, first in r²SCAN (500 eV) from distorted starts and from the neighbouring charges' structures, and then in HSE06 (450 eV) from the best of those, at Γ. Spin–orbit coupling and zero-point motion are left out. Charged cells have Kumagai and Oba's correction, and vertical levels that of Gake et al., both in our own code, with the film's dielectric constants from perturbation theory in r²SCAN, at Γ in one to three of its cells.", "known_error": "In our tests, mostly on vacancies, H and main-group guests in oxides and nitrides, a site's thermodynamic level in HSE06 moved by 0.05 eV in VASP at the same structures (root mean square), by 0.2 in a cell four times as large, and by 0.2 with 60% more starts, which moved a mean of six sites by 0.1. Most hardly moved, and a few by 1 eV or more. Those starts moved HSE06's vertical levels by 0.4 eV, and formation energies in both HSE06 and r²SCAN by 0.2, apart from two sites in Si₃N₄. Where we compared them, HSE06's gaps of such cells lay from about 1.5 eV under measured ones (SiO₂ and AlN) to about 1 over (Nb₂O₅), so whether a level near an edge is in a real film's gap isn't settled.", "check_against_measurements": "In HSE06, eleven vertical levels in amorphous oxides were 0.9 eV from measured absorption, photoemission and detrapping energies (root mean square), which misses our bar of 0.6, though an absorption also has the attraction that these leave out. The error in a change was 1.2 eV, against 2.1 for predicting none. HSE06's thermodynamic levels in two silicate glasses failed against redox potentials in melts: under 80% of pairs were in order, and changes were worse than predicting none. A melt compensates each charge and these cells don't, and the errors follow the defect's charge, by about 1 eV for each unit.", "definitions": "A level is the Fermi level at which two relaxed charges are equal in energy, whatever barrier lies between them. A vertical level keeps the atoms of its first charge, and has no attraction between electron and hole. Each method's edges are its own highest filled and lowest empty levels of the same cell with nothing added. They can be tail states, and they and the film's own traps can lie on the miscoordinated atoms that a fast quench leaves. U is the level at which a charge gains an electron less that at which it loses one. It is given only at sites where every carrier is on or beside the defect, so its mean needn't be the difference of the mean levels. A carrier counts as spread if under about half of it lies in a sphere of 15 atoms' volume. So small a cell can't hold a shallow, hydrogen-like state. A state with no unpaired electron is spin-restricted. Each method has its own state of each charge, which is the lowest that it found, except that one with a spread carrier has to be 0.7 eV lower to count, and one with a carrier trapped elsewhere 0.5 eV. Charges that weren't tried can be lower, as the film itself can trap further carriers. A bond is any contact within 0.45 Å of the covalent radii's sum that no third atom bridges at over 80°. Formation energies have the Fermi level at the method's own valence edge, and exchange atoms with F₂ molecules. They leave out what the glass itself gained, where undoing the defect shows a gain. An atom's spin or share is that in its Voronoi cell.", "charges_tried": ["0", "−1"], "site": "6 of 6", "place_angstrom": [4.24, 3.35, 10.87], "the_host_cells_atoms_by_number_of_bonds_in_r2scan": {"O": {"1": 21, "2": 57, "3": 3}, "W": {"4": 4, "5": 10, "6": 13}}, "structure_before_relaxing_made_from_the_r2scan_host": {"lattice_angstrom": [[12.818, -0.626, 0.386], [-0.634, 13.418, -0.146], [0.397, -0.143, 13.068]], "positions_angstrom": {"O1": [1.51, 5.16, 4.54], "O2": [4.55, 10.48, 3.05], "O3": [9.74, 9.79, 2.03], "O4": [10.99, 12.22, 1.37], "O5": [0.11, 6.34, 6.6], "O6": [12.67, 10.28, 1.4], "O7": [3.08, 13.55, 7.87], "O8": [0.74, 8.16, 2.77], "O9": [7.07, 10.0, 2.17], "O10": [9.64, 12.09, 12.38], "O11": [1.46, 9.26, 10.87], "O12": [0.06, 8.62, 5.39], "O13": [5.07, 10.85, 0.42], "O14": [7.03, 4.53, 1.47], "O15": [9.37, 3.43, 2.21], "O16": [4.3, 1.3, 5.7], "O17": [1.73, 8.74, 7.62], "O18": [1.25, 0.39, 7.02], "O19": [3.68, 3.66, 4.48], "O20": [5.0, 13.12, 2.47], "O21": [11.99, 0.79, 12.95], "O22": [4.02, 8.7, 11.58], "O23": [7.78, 6.25, 3.57], "O24": [12.68, 12.21, 3.57], "O25": [4.4, 11.35, 11.08], "O26": [12.05, 1.22, 8.35], "O27": [1.98, 10.83, 3.9], "O28": [2.11, 11.34, 6.67], "O29": [3.83, 9.26, 5.94], "O30": [6.47, 2.17, 0.2], "O31": [-1.19, 9.17, 7.66], "O32": [0.16, 3.59, 6.24], "O33": [1.64, 0.34, 9.79], "O34": [12.13, 8.07, 13.01], "O35": [10.97, 7.43, 2.47], "O36": [5.68, 8.25, 3.86], "O37": [4.65, 11.35, 7.49], "O38": [1.65, 1.95, 4.9], "O39": [4.26, 2.11, 2.54], "O40": [10.07, 9.41, 12.48], "O41": [11.84, 9.55, 3.78], "O42": [2.25, 11.33, 9.26], "O43": [6.48, 0.33, 7.08], "O44": [8.61, 3.79, -0.59], "O45": [3.12, 0.14, 3.64], "O46": [8.27, 9.63, 4.52], "O47": [7.62, 7.46, 6.26], "O48": [11.5, 10.67, 6.2], "O49": [10.76, 1.0, 2.56], "O50": [3.85, 9.32, 8.99], "O51": [3.88, 8.53, 1.45], "O52": [2.83, 11.77, 1.5], "O53": [11.77, -0.79, 10.61], "O54": [11.85, 0.47, 5.69], "O55": [2.2, 6.17, 1.03], "O56": [5.01, 5.5, 3.34], "O57": [4.21, 12.28, 4.95], "O58": [10.28, 10.19, 9.89], "O59": [10.66, 4.45, 6.4], "O60": [8.38, 12.39, 1.83], "O61": [3.65, 6.07, 6.01], "O62": [10.01, 11.61, 3.8], "O63": [8.9, 14.14, 9.65], "O64": [2.97, 7.12, 3.47], "O65": [6.19, 7.43, 1.42], "O66": [2.41, 10.97, 12.31], "O67": [12.0, 5.85, 4.47], "O68": [-0.27, 11.7, 8.21], "O69": [11.75, 3.27, 4.19], "O70": [9.22, 2.01, 4.72], "O71": [12.84, 6.61, 9.52], "O72": [7.07, 1.95, 2.59], "O73": [10.3, 7.69, 5.16], "O74": [7.84, -1.38, 4.37], "O75": [8.83, 7.29, 0.8], "O76": [4.69, 13.44, 13.09], "O77": [9.98, 12.03, 7.99], "O78": [1.44, 8.76, 0.42], "O79": [9.42, 1.2, 13.67], "O80": [9.31, 9.51, 7.31], "O81": [12.42, 10.51, 11.88], "W82": [10.42, 0.08, 0.76], "W83": [8.84, 8.55, 5.81], "W84": [10.17, 8.3, 1.12], "W85": [11.03, 10.37, 7.79], "W86": [3.24, 5.53, 4.47], "W87": [8.04, 2.96, 0.77], "W88": [10.68, 10.76, 11.52], "W89": [5.53, 9.05, 2.37], "W90": [1.42, 12.69, 8.39], "W91": [2.29, 7.68, 1.8], "W92": [10.35, 13.43, 9.11], "W93": [3.25, 9.88, 10.64], "W94": [4.38, 12.97, 6.67], "W95": [8.23, 11.22, 3.16], "W96": [5.67, 1.24, 1.8], "W97": [0.79, 9.82, 12.6], "W98": [4.19, 11.71, 12.94], "W99": [12.21, 4.47, 5.7], "W100": [10.27, 2.46, 3.47], "W101": [3.35, 1.84, 4.35], "W102": [12.07, 7.75, 4.24], "W103": [3.25, 11.8, 3.35], "W104": [0.23, 1.73, 6.3], "W105": [11.56, 11.19, 2.84], "W106": [6.52, 5.95, 2.47], "W107": [3.18, 10.04, 7.29], "W108": [0.15, 7.91, 7.59], "F109": [4.24, 3.35, 10.87]}}, "gap_in_hse06_ev": 3.77, "gap_in_r2scan_ev": 2.73, "levels": [{"charges": "0/−1", "above_valence_edge_in_hse06_ev": 0.82, "below_conduction_edge_in_hse06_ev": 2.94, "above_valence_edge_in_r2scan_ev": 0.14, "notes_on_hse06": ["Here the spin changes on the atoms beside the F, and hardly on the F itself."]}], "vertical_levels": [{"from_charge": "0", "to_charge": "−1", "above_valence_edge_in_hse06_ev": 2.8, "below_conduction_edge_in_hse06_ev": 0.97}], "states_in_hse06": [{"charge": "0", "unpaired_electrons": 1, "carriers": "on or beside the defect", "lowest_of_the_charges_tried_at_fermi_levels": "below 0.82 eV", "formation_energy_in_hse06_ev": -0.81, "formation_energy_in_r2scan_ev": -0.96, "bonds_of_the_added_F": "W at 1.90 Å", "atoms_with_most_spin": [{"atom": "O39", "spin": 0.79, "from_the_added_atom_angstrom": 2.5, "bonds": "W at 1.98, W at 2.15 Å"}, {"atom": "O45", "spin": 0.19, "from_the_added_atom_angstrom": 4.5, "bonds": "W at 1.85, W at 2.00 Å"}], "unpaired_electrons_tried_in_either_method": [1], "starts": {"HSE06": 1, "r²SCAN": 31}, "largest_force_ev_per_angstrom": 0.032, "relaxed_positions_of_atoms_that_moved_over_0.15_angstrom": {"O2": [4.82, 10.59, 2.74], "O6": [12.77, 10.43, 1.44], "O9": [7.19, 9.81, 2.18], "O11": [1.59, 9.28, 10.99], "O13": [5.36, 11.71, 0.0], "O14": [7.49, 4.68, 1.06], "O15": [9.63, 3.51, 1.93], "O16": [4.12, 1.21, 5.65], "O19": [3.56, 3.53, 4.38], "O20": [5.01, 14.17, 2.04], "O22": [4.24, 9.03, 11.61], "O23": [7.45, 5.27, 3.76], "O25": [4.28, 11.64, 10.86], "O26": [11.86, 1.22, 8.36], "O27": [2.24, 10.64, 3.55], "O30": [6.71, 2.37, 0.09], "O34": [12.32, 8.16, 13.14], "O36": [5.66, 8.44, 4.13], "O37": [4.58, 11.38, 7.35], "O38": [1.45, 1.82, 4.85], "O39": [3.4, 1.99, 2.36], "O44": [9.05, 3.66, -1.0], "O45": [3.2, 0.07, 3.51], "O48": [11.34, 10.61, 6.2], "O51": [4.05, 8.41, 1.63], "O52": [3.11, 12.04, 1.33], "O54": [11.68, 0.47, 5.73], "O56": [4.75, 5.5, 3.28], "O57": [4.26, 12.27, 4.79], "O61": [3.58, 5.85, 6.02], "O63": [8.77, 14.03, 9.71], "O64": [2.83, 7.1, 3.58], "O65": [6.36, 7.12, 1.9], "O66": [2.44, 11.15, 12.27], "O70": [8.99, 2.25, 4.4], "O72": [5.7, 3.46, 2.22], "O75": [8.98, 7.34, 0.65], "O76": [4.34, 13.95, 12.7], "O78": [1.67, 9.01, 0.58], "W86": [3.14, 5.42, 4.46], "W87": [8.39, 3.13, 0.44], "W89": [5.7, 8.82, 2.51], "W93": [3.29, 10.02, 10.62], "W94": [4.31, 12.99, 6.52], "W96": [5.2, 2.07, 1.17], "W97": [0.97, 9.95, 12.7], "W98": [4.23, 12.17, 12.68], "W100": [10.27, 2.55, 3.35], "W101": [3.12, 1.74, 4.3], "W103": [3.47, 11.72, 3.14], "W104": [0.07, 1.72, 6.34], "W106": [6.38, 5.33, 2.48], "F109": [4.33, 2.96, 13.28]}}, {"charge": "−1", "unpaired_electrons": 0, "lowest_of_the_charges_tried_at_fermi_levels": "above 0.82 eV", "formation_energy_in_hse06_ev": 0.02, "formation_energy_in_r2scan_ev": -0.83, "correction_included_in_hse06_ev": 0.0, "bonds_of_the_added_F": "W at 1.91 Å", "other_minima": [{"uncorrected_energy_over_this_in_hse06_ev": 0.16, "unpaired_electrons": 0}], "unpaired_electrons_tried_in_either_method": [0], "starts": {"HSE06": 2, "r²SCAN": 19}, "largest_force_ev_per_angstrom": 0.05, "relaxed_positions_of_atoms_that_moved_over_0.15_angstrom": {"O1": [1.4, 5.03, 4.53], "O2": [4.81, 10.55, 2.74], "O6": [12.75, 10.41, 1.46], "O7": [3.05, 13.55, 7.72], "O9": [7.19, 9.76, 2.2], "O11": [1.61, 9.33, 11.0], "O13": [5.34, 11.84, 0.05], "O14": [7.46, 4.71, 1.1], "O15": [9.51, 3.45, 2.01], "O16": [4.22, 1.16, 5.56], "O19": [3.58, 3.49, 4.65], "O20": [4.97, 14.12, 2.13], "O22": [4.25, 9.14, 11.65], "O23": [7.55, 5.32, 3.81], "O25": [4.24, 11.75, 10.91], "O27": [2.25, 10.54, 3.61], "O30": [6.64, 2.35, 0.19], "O34": [12.32, 8.16, 13.13], "O36": [5.63, 8.44, 4.17], "O37": [4.57, 11.42, 7.36], "O38": [1.45, 1.82, 4.76], "O39": [3.44, 2.16, 2.45], "O44": [8.89, 3.6, -0.99], "O45": [3.13, -0.07, 3.65], "O48": [11.36, 10.61, 6.21], "O51": [4.04, 8.38, 1.63], "O52": [3.06, 11.98, 1.38], "O54": [11.67, 0.48, 5.69], "O55": [2.17, 6.31, 0.96], "O56": [4.8, 5.44, 3.44], "O57": [4.33, 12.19, 4.8], "O61": [3.52, 5.89, 6.1], "O64": [2.84, 6.95, 3.51], "O65": [6.32, 7.1, 1.96], "O66": [2.4, 11.21, 12.29], "O70": [8.99, 2.19, 4.51], "O72": [5.85, 3.41, 2.42], "O74": [7.81, -1.49, 4.26], "O75": [9.0, 7.33, 0.64], "O76": [4.22, 14.01, 12.86], "O78": [1.67, 9.03, 0.58], "O80": [9.29, 9.41, 7.43], "W86": [3.16, 5.31, 4.56], "W87": [8.26, 3.11, 0.48], "W89": [5.67, 8.81, 2.54], "W93": [3.29, 10.11, 10.65], "W94": [4.36, 13.03, 6.47], "W96": [5.08, 2.1, 1.41], "W97": [0.98, 9.95, 12.73], "W98": [4.18, 12.24, 12.76], "W101": [3.14, 1.68, 4.22], "W103": [3.43, 11.67, 3.2], "W106": [6.42, 5.32, 2.57], "F109": [4.48, 3.09, 13.31]}}]}